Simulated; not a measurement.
{"film": "amorphous In–Sn oxide (In:Sn = 5:1)", "defect": "one added H", "series": "Added H atoms in amorphous In–Sn oxide (In:Sn = 5:1), from site to site", "method": "Plane-wave PAW DFT in our DFT code, at the one k-point (¼, ¼, ¼) and at the film's own fixed lattice. r²SCAN found the structures, with the middle of a smooth cutoff at 330 eV in the searches and then at 540 eV. HSE06, DD-PBE0 and HISS are single points at those structures, at 510 eV. DD-PBE0 has 1/ε∞ = 0.242 of exact exchange, by the film's calculated ε∞, and HISS is a double range-separated hybrid. An even number of electrons was relaxed without spin, and then tested for a lower magnetic state in r²SCAN, but in the hybrids only at saddles with a narrow gap. \"HSE06, relaxed\" is no single point, but has each structure converged again in HSE06. At each charge DFT relaxed starting structures about the site, and for a full shell that stayed there a learned potential proposed more. The lowest form at the site was taken, which needn't be the lowest in the cell. Where hops were searched, it then settled, step by step, into any lower minimum that it reaches with its electrons kept, either over less than 0.2 eV or, if that minimum is no hop away, by a way no higher than its lowest hop. Values are for the settled form unless they say otherwise. H was searched throughout one sphere, of radius 3.5 Å about an O, so its forms lie at different places. At +1 it's a hydroxyl. At −1 it was searched as H⁻ on metal, and separately as a hydroxyl beside two electrons that metals trap within 4.2 Å of the H, and a level takes the lower of those in each method unless it says otherwise. That second search mostly began by drawing two metals together as the O between them made way, or by making room for a lone pair on any Sn, Sb or Ge. It had no learned potential, hops or settling, so how fast its form arises is unknown, and charge 0 wasn't started from it. A hop moves an O or H by over 1.5 Å to another site, or changes what an H is bonded to. It keeps any trapped electrons at every minimum and saddle on its way, and in r²SCAN has a barrier back of at least 0.15 eV. Its barrier is r²SCAN's highest saddle over the start, with no zero-point energy or correction for images. Where it has several, those within 0.1 eV of that one were tested too, and some lower ones, as where its prefactor is large. Its rate adds the waiting time over any of them that lengthens the wait by a quarter or more in some method. An untested one may still be the slowest. A rate is along that one way, and counts no time in any minimum but the start. A hop's end may fall further. A single hop may be undone, so these aren't the activation energies of diffusion. Climbing-image nudged elastic bands (NEBs) ran towards the likeliest neighbouring minima. A saddle was sought at each hump, and any that converged was relaxed down both sides, until saddles, or NEBs with no hump, joined the two ends, or a few rounds had run. The lowest hops found are given, with each sort of end in turn. Rates are from harmonic transition-state theory with quantum modes and no thermal expansion, times Skodje and Truhlar's tunnelling factor for a parabolic barrier. A prefactor is one saddle's rate divided by exp(−barrier/kT), so it includes the zero-point energy, which the barrier leaves out. Every method's rate has r²SCAN's prefactor, in which any other mode within 15 cm⁻¹ of zero counts as 15. The modes are the whole cell's, at the lower cutoff. Structures and charges are r²SCAN's. A metal counts as bonded to O and to H within 2.65 and 2.45 Å for In and 2.6 and 2.35 Å for Sn. A bond to O is broken or made if it passes that by 0.15 Å on both sides. Coordinates are in Å from the O, the vacant site, the H or the middle of two H.", "film's_making": "The film is modelled by 6 cubic and periodic cells of 155 atoms, with no surface and no hydrogen of their own. They're fully oxidised (In at +3, Sn at +4), so no cation dopes them, and they have no carriers. A learned potential cooled each from a melt, at 30 K/ps from 1,900 to 700 K, at no pressure. Its cations began mixed at random, and cells so small can't show whether they would separate. 3 more of this film's cells were dropped for beginning to crystallise. r²SCAN relaxed the cells to zero pressure, though a cube keeps a shear stress, mostly of 1 to 2 GPa, and aged them: it put a vacancy (neutral, and +2) or a proton at each O, or a hydride beside each metal atom, relaxed, undid that and relaxed again, and kept forms that were over 0.04 eV lower with no O–O or metal–metal bond. A wider search can still find lower ones. A sputtered or ALD film isn't made so, and its structure may differ.", "known_errors": "A random sample of defects was repeated, across some tens of amorphous oxides of In or Sn with various other cations. At the same structures, 55 r²SCAN barriers differed in VASP by 0.04 eV (root mean square; 5% of their mean). Against the RPA at the same structures, 227 barriers differed by 14% of their mean in r²SCAN, 8% in HSE06, 7% in DD-PBE0 and 18% in HISS (root mean squares). On average r²SCAN's were 7% lower, and HISS's 7% higher. The following tests are of the same methods in amorphous In–Ga–Zn oxides, and not in this film. At 34 sites r²SCAN's search was repeated with twice the effort and another seed. Of their 50 lowest barriers, 37 stayed within 0.05 eV. The rest moved by a median of 24%, and three several-fold, mostly as the defect began in another form. At the full cutoff and with opposite finite differences, 12 hops' r²SCAN prefactors moved by 0.08 of a decade (root mean square; 20%), but the harmonic approximation itself wasn't tested. Converged again in cells eight times as large, in r²SCAN at the lower cutoff, 61 barriers moved by 0.10 eV (root mean square; 12% of their mean), and most where the defect rearranges the film widely. Nine more had saddles whose filled level lay over r²SCAN's conduction edge or within 0.3 eV of it, and at least four of those ionised. Even with their electrons kept at the defect, the nine fell by 25% on average (17% in HSE06 at those structures), and two by over 75%. ", "lab_check": "Nothing that this method gives for defects in this film has been checked against measurements. Against six measured amorphous oxides with Sn or Mg, HSE06's gaps were on average 31% too narrow, and HISS's and DD-PBE0's 12 and 15% off (root mean squares). What follows is of the same method in oxides of In, Ga and Zn alone. We found no measurement of single hops in a film, or of H⁻'s, so only H⁺'s long-range diffusion was tested. For H⁺ in crystalline In₂O₃, HSE06's diffusivity at 450 °C was 6 times the measured one, within our bar of 30 times, but its activation energy was 44% (0.21 eV) too high, which misses our bar of 25%. In amorphous InGaZnO₄, HSE06's diffusivity (a geometric mean of eight cells) was off from four measured ones by a factor of 12 (from the logarithms' root mean square), within the bar of 30, being about 12 times too low at 100 °C and 19 times too high at 400. Its activation energy was 54% (0.44 eV) over the slope through those four, which misses the bar of 25%, and the other methods' were 46 to 68% over. The search was widened after the first comparison, in which HSE06 had a factor of 14 and 61%. The four are from one study, by way of a later paper's figure, of films rich in H whose ratio we took to be 1:1:1, and don't lie on one line: deuterium's slope up to 200 °C is 0.89 eV, and H's from 300 °C is 1.29. In crystalline ZnO, where we set no bar as measured slopes disagree, HSE06's diffusivity at 300 °C was about 85 times two measured ones, which traps may lower. Models of films' anneals and transistors' drift that were built on like calculations have missed their tests against measurements.", "cell": {"atoms": "In50 Sn10 O95", "side_Å": 12.59, "film's_density_g/cm³": 6.92}, "site": "cell 2, site 76, an O that was chosen at random, apart from its cell's others", "charges": [{"charge": "+1", "start": {"hydrogen_is": "a hydroxyl", "hydrogen": [{"nearest_O_Å": 0.974, "next_O_Å": 1.95, "between_those_O_Å": 2.56, "nearest_O's_metals": "Sn at 2.08 Å (6 O), In at 2.21 Å (6 O), In at 2.43 Å (7 O)", "Bader_charge_e": 0.6}]}, "search": "20 relaxations at neighbouring places, 32 NEBs and 35 saddles", "hops": [{"hop": "the proton moves to another O", "saddles_on_the_way": 1, "H_moves_Å": [1.18], "film's_change": {"furthest_move": "O by 0.25 Å"}, "saddle": {"its_unstable_mode_moves_most": "H", "hydrogen": [{"nearest_O_Å": 1.208, "next_O_Å": 1.26, "between_those_O_Å": 2.36, "nearest_O's_metals": "In at 2.14 Å (5 O), In at 2.16 Å (6 O), Sn at 2.20 Å (6 O)", "Bader_charge_e": 0.61}], "atoms_within_3.5_Å_of_the_moving_H_xyz": "H 0.00 0.00 0.00; O -1.06 0.40 0.41; O 0.64 -1.01 -0.42; Sn -1.23 -1.76 0.03; O 0.88 0.31 2.45; O 2.34 0.92 -0.99; In 1.50 -0.61 -2.37; O -0.34 0.43 -2.87; In -1.16 1.07 2.47; In -1.92 2.16 -0.44; Sn 2.49 0.90 1.25; O -0.01 -2.68 1.49; O -2.43 -1.38 -1.52; O 1.44 2.68 0.92; O -0.23 2.92 -1.46; In 2.21 -2.52 0.58", "imaginary_wavenumber_cm⁻¹": 1162}, "end": {"hydrogen_is": "a hydroxyl", "hydrogen": [{"nearest_O_Å": 0.976, "next_O_Å": 2.1, "between_those_O_Å": 2.67, "nearest_O's_metals": "In at 2.19 Å (6 O), In at 2.23 Å (6 O), Sn at 2.24 Å (6 O)", "Bader_charge_e": 0.61}]}, "end_over_the_start_eV": {"r²SCAN": 0.14, "HSE06": 0.1, "DD-PBE0": 0.11, "HISS": 0.08, "HSE06, relaxed": 0.1}, "barrier_eV": {"r²SCAN": 0.46, "HSE06": 0.49, "DD-PBE0": 0.49, "HISS": 0.59, "HSE06, relaxed": 0.48}, "barrier's_range_across_methods": {"eV": 0.13, "percent_of_their_mean": 26}, "zero-point_change_eV": -0.13, "rates": {"100 °C": {"prefactor_THz": 500.0, "log10_of_the_rate_per_second": {"r²SCAN": 8.5, "HSE06": 8.1, "DD-PBE0": 8.1, "HISS": 6.7, "HSE06, relaxed": 8.2}, "range_in_decades": 1.8, "H's_rate_over_D's": 5.8}, "250 °C": {"prefactor_THz": 110.0, "log10_of_the_rate_per_second": {"r²SCAN": 9.6, "HSE06": 9.4, "DD-PBE0": 9.3, "HISS": 8.4, "HSE06, relaxed": 9.4}, "range_in_decades": 1.3, "H's_rate_over_D's": 3.3}, "400 °C": {"prefactor_THz": 56.0, "log10_of_the_rate_per_second": {"r²SCAN": 10.3, "HSE06": 10.1, "DD-PBE0": 10.1, "HISS": 9.3, "HSE06, relaxed": 10.1}, "range_in_decades": 1.0, "H's_rate_over_D's": 2.5}}}, {"hop": "the proton moves to another O", "saddles_on_the_way": 1, "H_moves_Å": [2.04], "film's_change": {"furthest_move": "O by 0.26 Å"}, "saddle": {"its_unstable_mode_moves_most": "H", "hydrogen": [{"nearest_O_Å": 1.125, "next_O_Å": 1.34, "between_those_O_Å": 2.39, "nearest_O's_metals": "Sn at 2.05 Å (6 O), In at 2.24 Å (6 O), In at 2.44 Å (6 O)", "Bader_charge_e": 0.61}], "atoms_within_3.5_Å_of_the_moving_H_xyz": "H 0.00 0.00 0.00; O -0.19 0.30 -1.07; O 0.57 -0.80 0.91; In 1.93 -0.87 -0.69; In -1.25 -1.58 -1.67; Sn -0.95 -1.72 1.79; O -2.24 -1.57 0.24; O -0.06 2.74 0.31; O -1.48 0.21 2.39; Sn -0.32 2.23 -1.72; O 2.72 0.72 0.65; In -1.75 2.03 1.38; O 0.73 -2.58 -1.63; O 1.74 2.39 -1.83", "imaginary_wavenumber_cm⁻¹": 508}, "end": {"hydrogen_is": "a hydroxyl", "hydrogen": [{"nearest_O_Å": 0.973, "next_O_Å": 2.37, "between_those_O_Å": 3.35, "nearest_O's_metals": "Sn at 2.14 Å (6 O), In at 2.33 Å (6 O), In at 2.36 Å (6 O)", "Bader_charge_e": 0.58}]}, "end_over_the_start_eV": {"r²SCAN": 0.24, "HSE06": 0.18, "DD-PBE0": 0.18, "HISS": 0.13, "HSE06, relaxed": 0.18}, "barrier_eV": {"r²SCAN": 0.76, "HSE06": 0.75, "DD-PBE0": 0.75, "HISS": 0.83, "HSE06, relaxed": 0.75}, "barrier's_range_across_methods": {"eV": 0.08, "percent_of_their_mean": 10}, "zero-point_change_eV": -0.09, "rates": {"100 °C": {"prefactor_THz": 170.0, "log10_of_the_rate_per_second": {"r²SCAN": 3.9, "HSE06": 4.2, "DD-PBE0": 4.1, "HISS": 3.1, "HSE06, relaxed": 4.2}, "range_in_decades": 1.1, "H's_rate_over_D's": 3.1}, "250 °C": {"prefactor_THz": 75.0, "log10_of_the_rate_per_second": {"r²SCAN": 6.5, "HSE06": 6.7, "DD-PBE0": 6.6, "HISS": 5.9, "HSE06, relaxed": 6.7}, "range_in_decades": 0.8, "H's_rate_over_D's": 2.3}, "400 °C": {"prefactor_THz": 47.0, "log10_of_the_rate_per_second": {"r²SCAN": 8.0, "HSE06": 8.1, "DD-PBE0": 8.0, "HISS": 7.5, "HSE06, relaxed": 8.1}, "range_in_decades": 0.6, "H's_rate_over_D's": 2.0}}}, {"hop": "the proton moves to another O", "saddles_on_the_way": 1, "H_moves_Å": [1.66], "film's_change": {"furthest_move": "O by 0.35 Å"}, "saddle": {"its_unstable_mode_moves_most": "H", "hydrogen": [{"nearest_O_Å": 1.211, "next_O_Å": 1.26, "between_those_O_Å": 2.46, "nearest_O's_metals": "Sn at 2.10 Å (6 O), In at 2.27 Å (6 O), In at 2.39 Å (6 O)", "Bader_charge_e": 0.6}], "atoms_within_3.5_Å_of_the_moving_H_xyz": "H 0.00 0.00 0.00; O 0.11 0.50 1.10; O 0.06 -0.67 -1.07; Sn 1.90 1.34 0.36; O -2.21 0.78 -0.33; Sn -1.92 -1.23 -0.77; O -0.87 -2.29 0.72; In 1.62 -2.10 -0.26; O 2.65 -0.47 0.65; O 1.69 1.36 -1.84; In -1.86 1.48 1.60; In -0.24 -1.38 2.54; O 0.80 3.12 0.07; In 0.81 -0.16 -3.15", "imaginary_wavenumber_cm⁻¹": 1020}, "end": {"hydrogen_is": "a hydroxyl", "hydrogen": [{"nearest_O_Å": 1.0, "next_O_Å": 1.67, "between_those_O_Å": 2.56, "nearest_O's_metals": "Sn at 2.14 Å (6 O), In at 2.37 Å (6 O), In at 2.46 Å (6 O), In at 2.61 Å (6 O)", "Bader_charge_e": 0.61}]}, "end_over_the_start_eV": {"r²SCAN": 0.58, "HSE06": 0.46, "DD-PBE0": 0.46, "HISS": 0.37, "HSE06, relaxed": 0.47}, "barrier_eV": {"r²SCAN": 0.78, "HSE06": 0.72, "DD-PBE0": 0.73, "HISS": 0.73, "HSE06, relaxed": 0.73}, "barrier's_range_across_methods": {"eV": 0.06, "percent_of_their_mean": 8}, "zero-point_change_eV": -0.09, "rates": {"100 °C": {"prefactor_THz": 74.0, "log10_of_the_rate_per_second": {"r²SCAN": 3.3, "HSE06": 4.1, "DD-PBE0": 4.1, "HISS": 4.0, "HSE06, relaxed": 4.0}, "range_in_decades": 0.8, "H's_rate_over_D's": 4.7}, "250 °C": {"prefactor_THz": 23.0, "log10_of_the_rate_per_second": {"r²SCAN": 5.8, "HSE06": 6.4, "DD-PBE0": 6.4, "HISS": 6.3, "HSE06, relaxed": 6.3}, "range_in_decades": 0.6, "H's_rate_over_D's": 3.1}, "400 °C": {"prefactor_THz": 12.0, "log10_of_the_rate_per_second": {"r²SCAN": 7.2, "HSE06": 7.7, "DD-PBE0": 7.7, "HISS": 7.6, "HSE06, relaxed": 7.6}, "range_in_decades": 0.5, "H's_rate_over_D's": 2.4}}}]}, {"charge": "−1", "start": {"hydrogen_is": "H on metal", "hydrogen": [{"nearest_O_Å": 2.134, "its_metals": "In at 1.83 Å (5 O), Sn at 1.95 Å (5 O)", "Bader_charge_e": -0.39}]}, "search": "22 relaxations at neighbouring places, 13 NEBs and 21 saddles", "ionising": "It can give electrons to the conduction band, as it becomes a hydroxyl. In r²SCAN the lowest such way found has its top 0.36 eV over the start. That is only an upper bound, and has no rate, since the band lies well over its true edge at this k-point. That way is lower than any hop that was found at this charge, so in r²SCAN it would probably ionise first.", "hops": [{"hop": "H moves among the metals", "saddles_on_the_way": 1, "H_moves_Å": [2.6], "film's_change": {"furthest_move": "O by 0.44 Å"}, "saddle": {"its_unstable_mode_moves_most": "H", "hydrogen": [{"nearest_O_Å": 1.91, "its_metals": "In at 1.68 Å (4 O)", "Bader_charge_e": -0.29}], "atoms_within_3.5_Å_of_the_moving_H_xyz": "H 0.00 0.00 0.00; In 0.44 -1.02 1.26; O -1.21 -0.32 -1.44; O 2.24 -0.16 0.17; O -1.62 0.89 1.58; Sn -2.57 -0.13 0.07; In 1.66 2.03 0.04; O 1.25 1.28 -1.95; Sn 1.78 -0.73 -1.83; O -0.34 2.80 -0.09; In -0.93 1.79 -2.01; O -1.89 -1.88 1.14; O 0.61 0.00 3.13; O 1.78 -2.62 -1.14", "imaginary_wavenumber_cm⁻¹": 294}, "end": {"hydrogen_is": "H on metal", "hydrogen": [{"nearest_O_Å": 2.152, "its_metals": "In at 1.80 Å (4 O), In at 1.85 Å (6 O)", "Bader_charge_e": -0.37}]}, "end_over_the_start_eV": {"r²SCAN": 0.37, "HSE06": 0.37, "DD-PBE0": 0.37, "HISS": 0.39, "HSE06, relaxed": 0.38}, "barrier_eV": {"r²SCAN": 0.58, "HSE06": 0.52, "DD-PBE0": 0.52, "HISS": 0.51, "HSE06, relaxed": 0.53}, "barrier's_range_across_methods": {"eV": 0.07, "percent_of_their_mean": 13}, "zero-point_change_eV": 0.0, "rates": {"100 °C": {"prefactor_THz": 4.7, "log10_of_the_rate_per_second": {"r²SCAN": 4.8, "HSE06": 5.6, "DD-PBE0": 5.6, "HISS": 5.7, "HSE06, relaxed": 5.5}, "range_in_decades": 1.0, "H's_rate_over_D's": 1.2}, "250 °C": {"prefactor_THz": 5.1, "log10_of_the_rate_per_second": {"r²SCAN": 7.1, "HSE06": 7.7, "DD-PBE0": 7.7, "HISS": 7.8, "HSE06, relaxed": 7.6}, "range_in_decades": 0.7, "H's_rate_over_D's": 1.2}, "400 °C": {"prefactor_THz": 5.4, "log10_of_the_rate_per_second": {"r²SCAN": 8.4, "HSE06": 8.8, "DD-PBE0": 8.8, "HISS": 8.9, "HSE06, relaxed": 8.8}, "range_in_decades": 0.5, "H's_rate_over_D's": 1.2}}}]}], "note_on_the_runs": "A run of rough relaxations has up to four, with the time of all and the steps of the longest.", "run_times": ["rough r²SCAN relaxations of a search, in our DFT code, 11 runs (156 atoms): 271 to 953 s each on 4 vCPUs (AMD EPYC, Intel Xeon).", "rough r²SCAN bands, with their saddles and descents, in our DFT code, 45 runs (156 atoms): 168 to 3,920 s each on 4 vCPUs (AMD EPYC, Intel Xeon).", "r²SCAN saddle search and single point, in our DFT code, 5 runs (156 atoms): 190 to 326 s each on 8 vCPUs (AMD EPYC, Intel Xeon).", "single points in HSE06, DD-PBE0, HISS, with the search for lower states, in our DFT code, 8 runs (156 atoms): 698 to 1,323 s each on 16 vCPUs (AMD EPYC, AMD EPYC 9755, Intel Xeon).", "HSE06 saddle search and single point, in our DFT code, 4 runs (156 atoms): 1,148 to 2,865 s each on 16 vCPUs (Intel Xeon).", "r²SCAN relaxation and single point, in our DFT code, 4 runs (156 atoms): 175 to 340 s each on 8 vCPUs (AMD EPYC, AMD EPYC 9755, Intel Xeon).", "HSE06 relaxation and single point, in our DFT code, 4 runs (156 atoms): 593 to 1,755 s each on 16 vCPUs (AMD EPYC, AMD EPYC 9755, Intel Xeon).", "the whole cell's rough r²SCAN force constants, by finite differences, in our DFT code, 6 runs (156 atoms): 4,577 to 7,069 s each on 16 vCPUs (AMD EPYC 9755, Intel Xeon)."]}